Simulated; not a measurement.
{"formula": "SnRuSbO6", "space_group": "P4_2nm", "property": "Mössbauer parameters", "of": {"nucleus": "121Sb"}, "method": {"name": "r²SCAN", "program": "dft", "known_error": "In our tests its isomer shifts missed 16 measured ones by 0.5 mm/s on average, and its quadrupole couplings missed 83 measured ones of various elements, three of them Sb's, by 10% in the median."}, "notes": ["The parameters are for atoms at rest. Velocities are for the γ ray of 37.13 keV. The coupling is eQVzz, for the ground level's tabulated quadrupole moment Q of −543 mb (Stone, IAEA, INDC(NDS)-0833, 2021).", "The hyperfine field rests on the calculated magnetic order, leaves out its orbital and dipolar parts, and isn't given as a value. At Sb in Pd₂MnSb it was 15% too large (Phys. Rev. C 13, OSTI 7362589).", "The isomer shift is against InSb, from the density at the nucleus by a straight line that is fitted to the measured shifts of 16 sites. In our tests that line put InSb itself at +0.47 mm/s, and not at zero. How well it ranks similar crystals hasn't been tested.", "Spin–orbit coupling is left out, which can move the gradients at and beside Sn and Sb. In our tests it moved some heavy elements' by next to nothing, and Bi's in Bi₂Se₃ by over half.", "The gradients are those of the magnetic state, whose order, uneven filling of the orbitals or slight distortion can give a site a gradient or an asymmetry that the structure's symmetry forbids.", "The remaining notes are on the crystal's structure and ground state.", "The magnetic orders were compared without spin–orbit coupling, which is strong on Ru, and can change which is lowest.", "r²SCAN can choose the wrong magnetic order, or give one to a crystal that really has none."], "caution": "The crystal's structure or ground state is in some doubt; see the notes after the results.", "structure": {"cell": {"a": 4.674, "c": 9.517}, "sites": [["Sn", "2a", 0, 0, 0], ["Ru", "2a", 0, 0, 0.3327], ["Sb", "2a", 0, 0, 0.6664], ["O", "4c", 0.1898, 0.1898, 0.5029], ["O", "4c", 0.1976, 0.1976, 0.1663], ["O", "4c", 0.1947, 0.1947, 0.8294]], "relaxed_in": "r²SCAN", "starting_structure": "a calculated one from the Alexandria database"}, "values": {"sites": {"Sb": {"isomer_shift_mm_per_s": 6.82, "quadrupole_coupling_mm_per_s": -2.23, "Vzz_1e21_V_per_m2": 5.08, "asymmetry": 0.53, "Vzz_axis": "at right angles to c", "contact_hyperfine_field_T": null}}}, "ground_state": {"method": "r²SCAN", "program": "dft", "energy_above_hull_meV_per_atom": 19, "magnetic_order": "antiferromagnetic", "kind_of_order_is_decided_in_this_method": false}, "notes_on_the_results": {"notes": ["At Sb the calculation gives a contact hyperfine field of size 7.1 T.", "By Löwdin's projections, Sb's valence shell holds 1.05 s and 1.73 p electrons, of which the p orbital along the axis of Vzz holds 0.57 electrons, and the two across it 0.58 each on average. These counts move charge from anions to cations, so they compare only between sites with like neighbours, and to about 0.03 electron. In our tests an imbalance of under 0.2 electron followed the gradient poorly. In a few test crystals an s electron was worth about −19 mm/s of shift, and a p electron +1.", "The remaining notes are on the crystal's structure and ground state.", "The magnetic order is undecided, since the lowest states are too close to rank with confidence.", "The gap depends on the order: in r²SCAN and on the same k-points, another state, with a net moment of 1.0 μB per formula unit, has a gap that is 0.15 eV narrower.", "The ground state's band edges weren't searched for again with spin–orbit coupling, so its gap with that may be too wide.", "Without a U, the gap in r²SCAN of a compound with moments on an open d shell can be several times too narrow."]}, "run_times": {"this_property": ["r²SCAN single point with electric field gradients (36 atoms, 96 k-points, spin-polarised): 68 s on 16 vCPUs (AMD EPYC).", "r²SCAN single point (36 atoms, 96 k-points, spin-polarised): 90 s on 16 vCPUs (AMD EPYC).", "Together these used 42 vCPU-minutes."]}}